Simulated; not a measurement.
{"formula": "WRuIr6", "space_group": "P4/mmm", "property": "optical response and colour of a metal", "method": {"name": "r²SCAN", "program": "dft", "known_error": "In our tests on 21 metals, its reflectance near 633 nm missed the measured one by 4 percentage points in the median, but by 19 to 28 in copper, TiN and AuAl₂, and in an earlier test by 38 in VN."}, "notes": ["The spectrum is that of independent particles, without local fields or spin–orbit coupling. The free electrons' damping isn't calculated, but taken as 0.1 eV. The transitions between bands are smeared by 0.1 eV, and their lifetimes, which would smooth peaks and dips, are left out.", "A reflectance is a flat surface's at normal incidence, and the colour is that of its mirror reflection in daylight. They and ε are means over polarisations. The film is free-standing and has that mean ε, and the sunlight is AM1.5G. The sphere is far smaller than the wavelength, and a value for a range is a mean over photon energy.", "The lowest plasmon is taken as the first energy at which ε₁ rises through zero with an ε₂ under 2, or under 5 if that zero is sharp."], "structure": {"cell": {"a": 5.447, "c": 3.847}, "sites": [["W", "1a", 0, 0, 0], ["Ru", "1c", 0.5, 0.5, 0], ["Ir", "2f", 0, 0.5, 0], ["Ir", "4k", 0.25, 0.25, 0.5]], "relaxed_in": "r²SCAN", "starting_structure": "a calculated one from the Alexandria database"}, "values": {"unscreened_plasma_energy_of_free_electrons_eV": 6.53, "least_unscreened_plasma_energy_over_polarisations_eV": 6.25, "polarisation_of_plasmon_and_onset": "none, as they are those of the mean ε", "lowest_plasmon_eV": null, "interband_onset_eV": null, "reflectance_percent": {"450 nm": 68, "550 nm": 67, "633 nm": 67, "650 nm": 67}, "permittivity_at_633_nm": {"ε1": -7.1, "ε2": 39}, "interband_ε2": {"0.5 eV": 158, "0.75 eV": 105, "1 eV": 64, "1.25 eV": 43, "1.5 eV": 38, "2 eV": 39, "3 eV": 26, "5 eV": 10}, "plasmonic_quality_−ε1/ε2_at_633_nm": 0.18, "colour_CIELAB": {"L*": 86, "a*": 0, "b*": 0, "C*": 0}, "sunlight_absorbed_by_an_opaque_piece_percent": 27, "daylight_through_a_10_nm_film_percent": 10, "width_of_hyperbolic_range_eV": 0.0, "absorption_of_a_small_sphere_in_water_um2_per_um3": {"400 to 700 nm": 7.6, "700 to 1350 nm": 2.7}, "mean_interband_ε2_from_800_to_2500_nm": 75}, "ground_state": {"method": "r²SCAN", "program": "dft", "energy_above_hull_meV_per_atom": 54, "magnetic_order": "none"}, "notes_on_the_results": {"notes": ["The free electrons' plasma energy is 6.53 eV (6.7 across c and 6.2 along c). The mean ε₁ first rises through zero at 9.00 eV, but with an ε₂ of 3.3 that is too damped to count as a plasmon. With such a loss a zero counts only if its width is under a fifth of its energy, and this one's width is 2.54 eV. The mean ε has no plasmon up to 24 eV.", "The mean ε₂ of the transitions between bands is already over 1 at 0.3 eV, the lowest energy that is looked at, so no onset is given.", "At 633 nm, depending on the polarisation, it reflects 66% across c and 69% along c, a contrast of 3 points.", "The absorption of a small sphere of it in water has no strong, clear peak between 0.5 and 5 eV, but rises to 38 μm² per μm³ by 5 eV. The sphere's plasmon needs ε₁ near −3.5 and a small ε₂."]}, "run_times": {"this_property": ["r²SCAN single point with independent-particle optics (8 atoms, 504 k-points, 252-point k-mesh for the optics, 147 bands, k·p interpolation between the k-points): 1.9 min on 4 vCPUs (Intel Xeon)."]}}